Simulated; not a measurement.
{"formula": "Sr3TcO6", "space_group": "P2_1/c", "property": "magnetic ground state among collinear orders", "method": {"name": "r²SCAN", "program": "dft", "known_error": "On oxides and halides that come out as metals without a U in our tests, it told rightly whether a magnet has a net moment or is an antiferromagnet in 25 of 44, and gave moments to 32 of 38 that have no magnetic order. Its competing phases and elements may have used any of our builds. Put on one zero, their energies agreed within 0.13 meV per atom in nine of ten, but about one magnetic run in fifty ended in another state."}, "notes": ["The moments are spins alone, and a site's is that within a sphere whose radius is about 0.4 of its atom's shortest bond. That holds only a third to three quarters of a 4d or 5d ion's spin.", "A label such as O1 counts that element's sites, in the structure's order.", "The polarisation is averaged over about 0.1 eV.", "Without a U, r²SCAN can turn an insulating oxide or halide with moments into a metal.", "r²SCAN can give a metal moments that are too large, or that the real one lacks, and can choose the wrong order."], "caution": "Some of these results are doubtful; see the notes after them.", "values": {"magnetic_order": "ferromagnetic", "kind_of_order_is_decided_in_this_method": false, "net_moment_μB_per_formula_unit": 1.0, "magnetisation_T": 0.08, "site_moments_μB": {"Tc": 0.54, "O1": 0.04, "O3": 0.03}, "spin_polarisation_at_fermi_level_percent": 100, "whole_band_gap_of_the_insulating_spin_eV": 1.77, "list_of_orders": [{"order": "parallel spins", "energy_meV_per_magnetic_atom": 0}, {"order": "spins opposed in all of the Tc–Tc pairs at 5.77 Å, none at 5.89 Å and none at 6.05 Å", "energy_meV_per_magnetic_atom": 1.7}, {"order": "spins opposed in none of the Tc–Tc pairs at 5.77 Å, half at 5.89 Å and none at 6.05 Å", "energy_meV_per_magnetic_atom": 6.7}, {"order": "spins opposed in all of the Tc–Tc pairs at 5.77 Å, half at 5.89 Å and none at 6.05 Å", "energy_meV_per_magnetic_atom": 6.7}]}, "structure": {"cell": {"a": 5.767, "b": 6.055, "c": 10.107, "beta": 124.24}, "sites": [["Sr", "2a", 0, 0, 0], ["Sr", "4e", 0.2597, 0.0541, 0.7475], ["Tc", "2d", 0.5, 0, 0.5], ["O", "4e", 0.183, 0.0452, 0.2812], ["O", "4e", 0.2729, 0.6681, 0.041], ["O", "4e", 0.3959, 0.2331, 0.0627]], "relaxed_in": "r²SCAN", "starting_structure": "a calculated one from the Open Quantum Materials Database"}, "ground_state": {"method": "r²SCAN", "program": "dft", "energy_above_hull_meV_per_atom": 24}, "notes_on_the_results": {"notes": ["By their coarse meshes of k-points, the list's energies can be several meV off.", "Another structure of this formula, one built by analogy with a form of Sr₃WO₆, in space group P1, lies 24 meV per atom below the crystal.", "The magnetic order is undecided, since the lowest states are too close to rank with confidence. One of them has opposed spins and no net moment, and the values are for another.", "This is the lowest state found from ten collinear starts. The list's distances and energies, per Tc, are from rougher runs with fewer k-points, on the structure relaxed from parallel spins. With the two compared states relaxed and with the full k-points, the best other state lies 2.0 meV per Tc higher. The list leaves out further states, from +9.2 up.", "It is a half-metal, with its gap in the minority spin."]}}